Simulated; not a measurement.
{"material": "amorphous Sn₅₇In₂₀Si₁₄Zn₉ oxide", "nominal_atomic_percent": {"In": 7.12, "O": 64.41, "Si": 4.98, "Sn": 20.28, "Zn": 3.2}, "how_its_cells_were_made": "The learned potential PET-MAD-S 1.6 cooled 6 melts of about 99 atoms (starting temperature 3300 to 3900 K) at 72 to 86 K/ps, with its pressure corrected to DFT's, to 45% of their starting temperature, and then to 300 K in a few ps. VASP, in r²SCAN+rVV10 without spin, then relaxed each glass's atoms and volume at 0 K. Springs kept the hot anions from pairing. So fast a quench leaves more disorder than a real glass has, and the composition may really crystallise or unmix.", "cell": "Number 1 of 6. One cell's values scatter about the glass's.", "atoms_in_the_cell": {"In": 8, "O": 65, "Si": 5, "Sn": 20, "Zn": 3}, "structure": {"method": "A learned potential's quench, last relaxed in r²SCAN+rVV10 by our DFT code.", "cubic_cell_side_angstrom": 10.865, "positions_angstrom": {"In": [[3.16, 4.41, 2.93], [10.69, 2.78, 0.88], [5.76, 10.32, 10.43], [10.83, 6.14, 7.52], [4.55, 1.51, 2.64], [10.67, 10.74, 10.42], [6.83, 9.8, 4.46], [0.39, 8.72, 5.77]], "O": [[1.55, 1.41, 3.73], [4.1, 8.79, 10.27], [8.31, 8.39, 4.21], [2.07, 4.25, 7.49], [4.25, 7.49, 6.41], [4.41, 4.97, 6.51], [7.75, 0.55, 5.51], [6.05, 1.0, 3.88], [1.9, 4.1, 4.68], [5.23, 10.19, 5.82], [7.45, 5.05, 7.9], [8.87, 2.33, 7.59], [6.36, 3.74, 1.92], [3.51, 10.63, 2.64], [0.21, 10.48, 7.34], [1.4, 3.8, 10.38], [5.51, 8.24, 4.03], [7.29, 3.11, 10.02], [7.01, 5.58, 5.43], [6.16, 0.71, 8.82], [1.51, 6.95, 6.4], [2.85, 9.91, 8.33], [5.33, 7.84, 1.49], [4.72, 5.81, 3.14], [0.43, 7.0, 0.4], [9.2, 8.11, 1.41], [4.38, 3.19, 9.58], [7.09, 8.01, 7.06], [10.46, 0.02, 1.67], [10.4, 3.59, 2.82], [10.14, 1.83, 9.81], [9.65, 5.09, 5.87], [3.95, 5.67, 0.22], [9.0, 6.77, 9.77], [8.59, 1.98, 1.71], [0.84, 2.09, 6.54], [6.77, 8.56, 9.86], [1.52, 1.55, 0.91], [1.77, 6.49, 9.01], [0.87, 9.07, 2.92], [8.58, 10.58, 8.03], [9.93, 8.93, 9.84], [8.06, 5.66, 3.05], [6.39, 2.56, 6.29], [1.63, 9.83, 10.83], [3.18, 7.83, 3.44], [3.83, 3.04, 1.36], [6.62, 5.6, 10.64], [3.8, 0.39, 10.46], [9.33, 4.41, 0.57], [3.63, 1.56, 6.65], [4.82, 6.42, 8.65], [9.53, 2.32, 5.23], [4.39, 3.21, 4.18], [7.52, 3.23, 4.22], [10.14, 4.52, 8.62], [6.1, 0.81, 1.18], [7.93, 10.39, 2.6], [10.64, 7.25, 4.24], [8.18, 0.14, 10.79], [2.2, 9.87, 5.59], [1.83, 1.55, 8.91], [9.77, 7.85, 7.11], [1.77, 5.54, 1.99], [10.15, 10.26, 4.8]], "Si": [[7.73, 0.65, 1.44], [4.69, 7.41, 2.88], [9.88, 7.65, 0.04], [6.91, 1.84, 4.91], [2.97, 9.9, 9.93]], "Sn": [[8.0, 1.41, 9.17], [0.39, 2.79, 4.46], [3.05, 6.22, 7.49], [2.93, 2.22, 10.49], [8.37, 3.88, 2.32], [8.13, 3.84, 6.38], [2.03, 0.41, 7.12], [0.61, 3.05, 8.41], [9.59, 0.61, 6.37], [3.86, 8.94, 5.11], [1.92, 5.74, 10.85], [5.47, 3.97, 0.15], [8.82, 6.53, 4.64], [9.69, 9.34, 2.94], [1.58, 10.85, 2.31], [3.33, 3.4, 5.98], [5.99, 6.39, 7.0], [5.32, 7.17, 10.47], [8.33, 4.86, 9.75], [8.37, 8.59, 8.46]], "Zn": [[6.09, 4.69, 3.84], [5.38, 0.76, 7.1], [1.26, 7.17, 2.91]]}}, "density": {"method": "The volume that VASP's r²SCAN+rVV10 gave after the learned potential's quench.", "known_error": "It was 4% from the measured density (root mean square) in 45 oxide glasses and dense films.", "g_per_cm3": 6.05}, "thermal_conductivity": {"method": "Calculated by the harmonic theory of Allen and Feldman, in r²SCAN+rVV10 without spin, by our plane-wave PAW DFT code. That relaxed the cell's atoms again at its volume, to 0.003 eV/Å, and found its force constants by perturbation theory, at 500 eV and Γ. They were interpolated to 4×4×4 wavevectors, with the long-ranged forces of the Born charges. A mode's diffusivity sums its couplings to the others by the heat flux, and we gave that sum's delta function a Gaussian's standard deviation of 1.1 meV, which is four spacings of the lower half of the modes. The modes have Bose–Einstein statistics, and the structure is frozen at every temperature. Anharmonicity, the long free paths of sound waves, any electrons' heat and a film's interfaces are left out.", "known_error": "It usually reads low, and it failed its check on films. For about 55 bulk oxide glasses at room temperature, it gave a median 0.8 of the measured value, and 0.65 to 1.1 for eight in ten. About a quarter of those were measured as diffusivities, which we multiplied by our own heat capacities. For 19 oxide and nitride films the median was 0.8 too, but that range was 0.5 to 1.6, and it predicted the changes between one laboratory's films no better than assuming none. In–Zn and In–Ga–Zn oxides read 0.45 to 0.75, and no oxide of Hf or Zr could be checked. Other temperatures are nearly unchecked, and the cold values can be much lower still, as Si₃N₄'s was at 100 K.", "at_300_k_w_per_m_k": 0.763, "along_x_y_and_z_at_300_k_w_per_m_k": [0.795, 0.763, 0.731], "by_temperature_w_per_m_k": {"100 K": 0.439, "150 K": 0.572, "200 K": 0.661, "250 K": 0.721, "300 K": 0.763, "400 K": 0.814, "500 K": 0.842, "600 K": 0.859}}, "dielectric_response": {"method": "Perturbation theory in r²SCAN+rVV10 by our DFT code, on a shifted 2×2×2 mesh, with the ions' part from the harmonic modes at Γ. One soft mode can dominate that part in a cell.", "known_error": "These weren't themselves checked against measurements. In 356 oxide cells both constants were a median 2% above those of a method in VASP, whose static constant erred by about 25% against measured oxides. That one was 1.6 to 1.8 times too high for five of nine films with much La or Zr, and only 0.4 to 0.6 of the four highest measured constants, those of Nb₂O₅, SrTa₂O₆, LaLuO₃ and a bismuth borate.", "electronic_dielectric_constant": 3.97, "static_dielectric_constant": 15.3, "mean_born_charges_e": {"In": 3.3, "O": -2.03, "Si": 3.35, "Sn": 4.08, "Zn": 2.33}}, "run_times": ["r²SCAN+rVV10 relaxation, perturbation theory with a field and Allen–Feldman sums in our DFT code (101 atoms): 696 s on 16 vCPUs (AMD EPYC)."]}